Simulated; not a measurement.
{"formula": "Sc2NiPt2", "space_group": "Immm", "property": "magnetic ground state among collinear orders", "method": {"name": "r²SCAN", "program": "dft", "known_error": "On metals of V to Ni other than oxides and halides in our tests, it told rightly whether a magnet has a net moment or is an antiferromagnet in 82 of 96, made strong magnets' net moments 14% too large on average, and gave moments to 13 of 22 that have no magnetic order. Its competing phases and elements may have used any of our builds. Put on one zero, their energies agreed within 0.13 meV per atom in nine of ten, but about one magnetic run in fifty ended in another state."}, "notes": ["The moments are spins alone, and a site's is that within a sphere whose radius is about 0.4 of its atom's shortest bond.", "The values with spin–orbit coupling rest on a further run, with no atom moved and the spins started along c. All the others leave it out.", "Moments that are too large can reverse the polarisation's sign, as they do in iron.", "In our tests r²SCAN made most magnetic metals' net moments too large, a few by over half. A weak moment can be several times too large, and even a large one may not be real."], "caution": "Some of these results are doubtful; see the notes after them.", "structure": {"cell": {"a": 4.14, "b": 5.482, "c": 7.632}, "sites": [["Sc", "4i", 0, 0, 0.301], ["Ni", "2b", 0, 0.5, 0.5], ["Pt", "4g", 0, 0.2605, 0]], "relaxed_in": "r²SCAN", "starting_structure": "a calculated one from the Alexandria database"}, "values": {"magnetic_order": "ferromagnetic", "kind_of_order_is_decided_in_this_method": false, "net_moment_μB_per_formula_unit": 0.19, "magnetisation_T": 0.025, "site_moments_μB": {"Ni": 0.15}, "spin_polarisation_at_fermi_level_percent": -9, "with_spin_orbit": {"sizes_of_spin_moments_μB": {"Ni": 0.21}, "net_spin_moment_μB_per_formula_unit": 0.28}, "without_it_on_the_same_k_points": {"sizes_of_spin_moments_μB": {"Ni": 0.26}, "net_spin_moment_μB_per_formula_unit": 0.35}, "list_of_orders": [{"order": "parallel spins", "energy_meV_per_magnetic_atom": 0}, {"order": "no moments", "energy_meV_per_magnetic_atom": 1.2}]}, "ground_state": {"method": "r²SCAN", "program": "dft", "energy_above_hull_meV_per_atom": 105}, "notes_on_the_results": {"notes": ["By their coarse meshes of k-points, the list's energies can be several meV off.", "The polarisation is averaged over about 0.1 eV, and is negative since it favours the minority spin.", "The magnetic order is undecided, since the lowest states are too close to rank with confidence. The values are for one of them. DFT often gives a metal weak moments that the real one lacks, so this one's may not be real.", "This is the lowest state found from 11 collinear starts. The list's distances and energies, per Ni, are from rougher runs with fewer k-points, on the structure relaxed from parallel spins. With the full k-points, and relaxed only where that promised a gain, the best other state lies 0.6 meV per Ni higher.", "Its states at the Fermi level have no value with spin–orbit coupling, since the ground state and the further runs with it and without it don't all have the same net moment, which may or may not be the coupling's doing."]}}